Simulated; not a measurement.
{"formula": "RbSbB2O6", "space_group": "Cc", "property": "large polarons", "method": {"name": "r²SCAN, by Fröhlich's model and Feynman's solution of it, from the band masses, the Born charges and the vibrations at Γ", "program": "dft", "known_error": "In our tests on six simple semiconductors and halides, the electrons' coupling lay within 20% of the value that follows from measurements in five (listed by Devreese, arXiv:cond-mat/0004497) and was half of it in CuCl (whose measured phonon we took from memory), and holes, edges of d or f bands and compounds of Pb, Bi or Po weren't tested."}, "notes": ["Spin–orbit coupling is left out. Where an edge is made of the levels of Sb, other than s levels, it can change that carrier's mass severalfold, and the other values change with the mass.", "Masses are in electron masses, at the polar phonons' energy from each band edge, and α is the Fröhlich coupling. The model leaves out short-range forces, which can trap a carrier whatever its α.", "Here k is in the reciprocal vectors of the cell that is given.", "The remaining notes are on the crystal's structure and ground state.", "The gap in r²SCAN is typically 20 to 30% too narrow, by our tests."], "caution": "Some of these results are doubtful; see the notes after them.", "structure": {"cell": {"a": 11.761, "b": 7.181, "c": 7.447, "beta": 125.39}, "sites": [["Rb", "4a", 0, 0.0218, 0], ["Sb", "4a", 0.0923, 0.4862, 0.8337], ["B", "4a", 0.2928, 0.1333, 0.0046], ["B", "4a", 0.3253, 0.2067, 0.5923], ["O", "4a", 0.0939, 0.4187, 0.089], ["O", "4a", 0.1935, 0.2568, 0.8624], ["O", "4a", 0.2463, 0.0513, 0.4768], ["O", "4a", 0.2699, 0.3804, 0.5375], ["O", "4a", 0.4272, 0.1828, 0.154], ["O", "4a", 0.4633, 0.1971, 0.764]], "relaxed_in": "r²SCAN", "starting_structure": "a measured one from the Crystallography Open Database"}, "values": {"electron_frohlich_coupling": 2.59, "electron_polaron_binding_meV": 160, "electron_polaron_mass_m_e": 1.0, "hole_frohlich_coupling": 6.71, "hole_polaron_binding_meV": null, "hole_polaron_mass_m_e": null, "mean_longitudinal_polar_phonon_meV": 59}, "ground_state": {"method": "r²SCAN", "program": "dft", "energy_above_hull_meV_per_atom": 0, "magnetic_order": "none"}, "notes_on_the_results": {"notes": ["ε∞ is 2.89 and ε₀ is 6.81, and 1/ε∞ − 1/ε₀, as a mean over directions, is 0.200. The longitudinal polar modes that screen most lie between 16 and 179 meV. One mean stands for them only roughly.", "Electrons, at Γ: the conductivity mass is 0.61, and α uses ⟨√m⟩² = 0.62. Summed over the polar modes, α is 2.59, and with a mean phonon of 59 meV the length √(ħ/2mω) is 10.2 Å. The polaron is bound by 160 meV, and its mass is 1.0.", "Holes, at the zone-boundary point k = (1, 0, 0): the conductivity mass is 3.9, and α uses ⟨√m⟩² = 4.1. Summed over the polar modes, α is 6.71, and with a mean phonon of 59 meV the length √(ħ/2mω) is 4.0 Å. The polaron is bound by 455 meV, and its mass is 58. The polaron's binding and mass count as no value, since so strongly coupled a carrier may well trap itself and hop, which a large polaron's model doesn't describe.", "The remaining notes are on the crystal's structure and ground state.", "Learned potentials relaxed some other structures of this formula and put them higher, and DFT didn't calculate them, so one may still be lower."]}, "run_times": {"this_property": ["r²SCAN DFPT Γ-point phonons, permittivity and Born charges with their ground state (20 atoms, 45 k-points, further k-points of its own for the field's response): 55 s on 16 vCPUs (AMD EPYC).", "r²SCAN single point with band energies, 2 runs (20 atoms, 45 k-points, bands at 105 k-points): 15 to 18 s each on 16 vCPUs (AMD EPYC).", "Together these used 23 vCPU-minutes."]}}